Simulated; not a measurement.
{"formula": "Rb2PtAs2S6", "space_group": "P-3", "property": "Bader charges", "method": {"name": "r²SCAN+rVV10, with Bader's analysis of the density", "program": "our DFT code", "known_error": "In our tests on over 100 crystals, our DFT code's and VASP's mean charges of an element differed by 0.01 e in the median, and by about 0.3 e at most, in perchlorates, where our DFT code's match a calculation with all the electrons."}, "notes": ["A Bader charge is not an oxidation state: in a salt it's usually smaller, and in an alloy it also counts how the atoms share the space.", "Our own script averages the atoms' charges, and gives any maximum of the density on a bond between two like atoms of a non-metal or metalloid to those atoms.", "The values leave out spin–orbit coupling."], "caution": "The crystal's structure or ground state is in some doubt; see the notes after the results.", "values": {"mean_charges_e": {"Rb": 0.82, "Pt": 0.58, "As": 0.82, "S": -0.64}, "mean_basin_volumes_Å3": {"Rb": 27.0, "Pt": 15.8, "As": 18.7, "S": 27.3}}, "structure": {"cell": {"a": 6.533, "c": 7.361}, "sites": [["Rb", "2d", "1/3", "2/3", 0.4124], ["Pt", "1a", 0, 0, 0], ["As", "2d", "1/3", "2/3", 0.9556], ["S", "6g", 0.1164, 0.3273, 0.7978]], "relaxed_in": "r²SCAN+rVV10", "starting_structure": "a calculated one, made by putting other elements into a structure from the Materials Project or the Crystallography Open Database and relaxing it with the learned potential PET-OMat"}, "ground_state": {"method": "r²SCAN+rVV10", "program": "our DFT code", "energy_above_hull_meV_per_atom": 8, "magnetic_order": "none"}, "notes_on_the_results": {"notes": ["The remaining notes are on the crystal's structure and ground state.", "At its size, the gap in r²SCAN+rVV10 is typically 20 to 40% too narrow, by our tests, and can be under half the real one."]}, "run_times": {"this_property": ["Our DFT code, r²SCAN+rVV10 single point with Bader charges (11 atoms, 144 k-points): 37 s on 4 vCPUs (Intel Xeon)."]}}